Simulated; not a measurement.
{"formula": "Ba2CaWN4", "space_group": "Pbca", "property": "refractive index and optical absorption", "method": {"name": "r²SCAN by independent particles, moved to HSE06's gap, without excitons, local fields, phonons or spin–orbit coupling", "program": "dft", "known_error": "In our tests on 54 crystals with direct gaps over 1.2 eV, it missed the refractive index measured below the gap by 3% on average, while Abbe numbers were about a quarter too high, and absorption near the edge was often only half the measured."}, "notes": ["If p, d or f levels of W form a band edge, spin–orbit coupling mixes them, which can brighten a weak or forbidden transition, though not one that parity forbids, and can shrink the spread between polarisations.", "The onsets share the error of HSE06's gap. In our tests on 150 semiconductors to which it gave 1 to 4 eV, HSE06 missed the measured gap by 0.3 eV on average, and was up to about 1 eV too narrow in ionic ones.", "The remaining notes are on the crystal's structure and ground state.", "The gap in r²SCAN is typically 20 to 30% too narrow, by our tests."], "structure": {"cell": {"a": 9.973, "b": 11.991, "c": 10.382}, "sites": [["Ba", "8c", 0.1188, 0.1439, 0.037], ["Ba", "8c", 0.1951, 0.617, 0.7383], ["Ca", "8c", 0.0351, 0.6041, 0.1163], ["W", "8c", 0.2177, 0.6223, 0.4062], ["N", "8c", 0.0879, 0.5316, 0.3278], ["N", "8c", 0.1317, 0.7267, 0.5127], ["N", "8c", 0.1688, 0.1963, 0.2916], ["N", "8c", 0.1716, 0.0319, 0.5076]], "relaxed_in": "r²SCAN", "starting_structure": "a guess, made by putting other elements into another crystal's structure, and relaxing or resizing it with learned potentials"}, "values": {"refractive_index_at_long_wavelengths": 2.28, "electronic_permittivity": 5.18, "refractive_index_at_589_nm": 2.38, "refractive_index_at_589_nm_by_polarisation": {"along a": 2.38, "along b": 2.4, "along c": 2.37}, "birefringence_at_long_wavelengths": 0.022, "birefringence_at_589_nm": 0.028, "abbe_number": 16, "onset_of_direct_absorption_at_1_per_μm_eV": 3.56, "onset_above_band_gap_eV": 0.09, "onset_of_direct_absorption_at_10_per_μm_eV": 3.8, "direct_absorption_at_589_nm_per_μm": 0, "efficiency_of_an_ideal_solar_cell_0.5_μm_thick_by_direct_absorption_percent": 1.1}, "ground_state": {"method": "r²SCAN", "program": "dft", "energy_above_hull_meV_per_atom": 0, "magnetic_order": "none"}, "notes_on_the_results": {"notes": ["Every transition is moved up by 0.67 eV, which makes the least direct gap 3.49 eV, as in HSE06. The band gap in HSE06 is 3.46 eV, and without phonons nothing is absorbed between the two.", "The transition across r²SCAN's least direct gap, at Γ, is weak: its Kane energy 2|p|²/m is 0.09 eV, as a mean over polarisations (0.00 along a, 0.26 along b and 0.00 along c). That is summed over the 4 transitions within about 0.03 eV of the lowest. The first transition at that point whose mean Kane energy is 1 eV or more lies 0.38 eV higher.", "Some polarisation reaches 1 per μm at 3.52 eV, and at 3.61 eV all of them do, a spread of 0.09 eV. By axis, it is first reached at 3.61 eV along a, 3.52 eV along b and 3.58 eV along c.", "Up to 10 eV, the mean ε₂, smoothed by 0.1 eV, has a peak of 6.7 at 7.0 eV."]}, "run_times": {"this_property": ["HSE06 single point with band energies (64 atoms, 4 k-points, bands at 5 k-points): 79 s on 32 vCPUs (Intel Xeon).", "r²SCAN single point with independent-particle optics (64 atoms, 3×3×3 k-mesh, 655 bands, k·p interpolation between the k-points): 5.0 min on 16 vCPUs (Intel Xeon).", "r²SCAN single point with independent-particle optics (64 atoms, 3×3×3 k-mesh, 1 k-point for the optics, 273 empty bands): 89 s on 16 vCPUs (Intel Xeon).", "Together these used 2.4 vCPU-hours."]}}